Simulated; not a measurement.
{"formula": "LiSr2ReO6", "space_group": "I4/m", "property": "large polarons", "method": {"name": "r²SCAN, by Fröhlich's model and Feynman's solution of it, from the band masses, the Born charges and the vibrations at Γ", "program": "dft", "known_error": "In our tests on six simple semiconductors and halides, the electrons' coupling lay within 20% of the value that follows from measurements in five (listed by Devreese, arXiv:cond-mat/0004497) and was half of it in CuCl (whose measured phonon we took from memory), and holes, edges of d or f bands and compounds of Pb, Bi or Po weren't tested."}, "notes": ["Spin–orbit coupling is left out. Where an edge is made of the levels of Re, other than s levels, it can change that carrier's mass severalfold, and the other values change with the mass.", "Masses are in electron masses, at the polar phonons' energy from each band edge, and α is the Fröhlich coupling. The model leaves out short-range forces, which can trap a carrier whatever its α.", "Here k is in the reciprocal vectors of the cell that is given.", "The remaining notes are on the crystal's structure and ground state.", "The gap in r²SCAN is typically 20 to 30% too narrow, by our tests."], "structure": {"cell": {"a": 5.527, "c": 7.969}, "sites": [["Li", "2a", 0, 0, 0], ["Sr", "4d", 0, 0.5, 0.25], ["Re", "2b", 0, 0, 0.5], ["O", "4e", 0, 0, 0.2643], ["O", "8h", 0.2245, 0.3033, 0]], "relaxed_in": "r²SCAN", "starting_structure": "a calculated one from the Materials Project"}, "values": {"electron_frohlich_coupling": 3.06, "electron_polaron_binding_meV": 205, "electron_polaron_mass_m_e": 2.4, "hole_frohlich_coupling": null, "hole_polaron_binding_meV": null, "hole_polaron_mass_m_e": null, "mean_longitudinal_polar_phonon_meV": 64}, "ground_state": {"method": "r²SCAN", "program": "dft", "energy_above_hull_meV_per_atom": 0, "magnetic_order": "none"}, "notes_on_the_results": {"notes": ["ε∞ is 4.35 and ε₀ is 21.7, and 1/ε∞ − 1/ε₀, as a mean over directions, is 0.184. The longitudinal polar modes that screen most lie between 44 and 94 meV.", "Electrons, at the zone-boundary point k = (0.5, 0.5, 0): the conductivity mass is 1.1, and α uses ⟨√m⟩² = 1.2. Summed over the polar modes, α is 3.06, and with a mean phonon of 64 meV the length √(ħ/2mω) is 6.9 Å. The polaron is bound by 205 meV, and its mass is 2.4. With the band's anisotropy, the coupling is taken to add to the polaron's mass as α = 3.40 would in a round band. By direction and band, the masses run from about 0.79 to 3.2 or more, so one mass stands for them only roughly. Another valley at the zone-boundary point k = (0, 0, 1), 0.10 eV further from the gap, is left out.", "Holes, at a point near k = (0.2, 0.2, 0): the conductivity mass is 2.8, and α uses ⟨√m⟩² = 3.6. Summed over the polar modes, α is 5.25, and with a mean phonon of 64 meV the length √(ħ/2mω) is 4.1 Å. The polaron is bound by 364 meV, and its mass is 87. With the band's anisotropy, the coupling is taken to add to the polaron's mass as α = 7.99 would in a round band. By direction and band, the masses run from about 1.5 to 30 or more, so one mass stands for them only roughly. The polaron's mass is unsure, since at so strong a coupling it rises steeply with any error in α, and the carrier may trap itself. None of these numbers for the holes counts as a value, since in r²SCAN another valley at Γ, or a flat stretch of the band, lies within 0.05 eV of their edge, and the model leaves that out."]}, "run_times": {"this_property": ["r²SCAN DFPT Γ-point phonons, permittivity and Born charges with their ground state (10 atoms, 5×5×5 k-mesh, further k-points of its own for the field's response): 17 s on 16 vCPUs (AMD EPYC).", "r²SCAN single point with band energies, 7 runs (10 atoms, 4×4×4 k-mesh): from 6 s (bands at 3 k-points) to 18 s (bands at 91 k-points) on 4 vCPUs (Intel Xeon), summing to 65 s.", "r²SCAN single point with band energies (10 atoms, 4×4×4 k-mesh, bands at 197 k-points): 6 s on 16 vCPUs (AMD EPYC).", "Together these used 10 vCPU-minutes."]}}